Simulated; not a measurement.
{"formula": "KBiCu2S3", "space_group": "P-1", "property": "band gap under pressure", "method": {"name": "r²SCAN, from cells of slightly less and more volume with the shape and atoms relaxed, at 0 K", "program": "dft", "known_error": "In our tests of r²SCAN on nine mostly stiff crystals without moments, the gap's dE/d ln V was on average 1.0 eV from the measured one and its dE/dP 7 meV per GPa, though a soft crystal's error per GPa can be many times that."}, "notes": ["The slopes leave out spin–orbit coupling, which can change them.", "The remaining notes are on the crystal's structure and ground state.", "r²SCAN puts Cu's and Ag's filled d levels too high, so such a compound's gap is typically 0.6 to 1.1 eV too narrow, and can close.", "With spin–orbit coupling a gap in r²SCAN is usually too narrow, so it needn't be nearer the real one than the gap without."], "caution": "Some of these results are doubtful; see the notes after them.", "values": {"gap_slope_with_pressure_meV_per_GPa": -14.7, "gap_slope_with_log_volume_eV": 0.5, "least_direct_gap_slope_with_log_volume_eV": 0.5, "hydrostatic_bulk_modulus_GPa": 33.7}, "structure": {"cell": {"a": 6.469, "b": 9.231, "c": 10.506, "alpha": 89.94, "beta": 90.67, "gamma": 90.91}, "sites": [["K", "2i", 0.1971, 0.4237, 0.1351], ["K", "2i", 0.298, 0.5663, 0.6255], ["Bi", "2i", 0.0328, 0.8164, 0.3519], ["Bi", "2i", 0.4678, 0.96, 0.8476], ["Cu", "2i", 0.0081, 0.8704, 0.6731], ["Cu", "2i", 0.0773, 0.8383, 0.0418], ["Cu", "2i", 0.4226, 0.1613, 0.5338], ["Cu", "2i", 0.4769, 0.2786, 0.8649], ["S", "2i", 0.1282, 0.0687, 0.1382], ["S", "2i", 0.1344, 0.3163, 0.8423], ["S", "2i", 0.1569, 0.2967, 0.4477], ["S", "2i", 0.3394, 0.9273, 0.6158], ["S", "2i", 0.3463, 0.714, 0.9484], ["S", "2i", 0.385, 0.6874, 0.3298]], "relaxed_in": "r²SCAN", "starting_structure": "a calculated one from the Materials Project"}, "ground_state": {"method": "r²SCAN", "program": "dft", "energy_above_hull_meV_per_atom": 35, "band_gap_eV": 0.81, "band_gap_with_spin_orbit_eV": 0.65, "magnetic_order": "none"}, "notes_on_the_results": {"notes": ["With 2% less and more volume (steps of 0.02 in ln V), and the shape and atoms relaxed, the pressure changes by +0.72 and −0.63 GPa, which is a bulk modulus of 33.7 GPa. Each 1% of volume changes a by 0.27%, b by 0.38% and c by 0.34%, and the angles too.", "The r²SCAN gap changes by −9 meV when squeezed and by +10 meV when stretched, so dE/d ln V is 0.50 eV and dE/dP is −14.7 meV per GPa.", "The gap stays direct, so the least direct gap has nearly the same slope.", "A slope of under 1 eV in the volume is within the method's error, so even its sign is unsure.", "The remaining notes are on the crystal's structure and ground state.", "The ground state's band edges weren't searched for again with spin–orbit coupling, so its gap with that may be too wide."]}, "run_times": {"this_property": ["r²SCAN relaxation in a fixed cell, 11 runs (28 atoms, 60 k-points): from 34 s to 1.8 min (both of those: 4 steps) on 16 vCPUs, summing to 10 min.", "r²SCAN single point with band energies, 3 runs (28 atoms, 40 k-points): from 20 s (bands at 49 k-points) to 47 s (bands at 36 k-points) on 16 vCPUs, summing to 91 s.", "Together these used 3.1 vCPU-hours."]}}